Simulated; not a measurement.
{"formula": "Ni2InS3", "space_group": "Pc", "property": "orbital make-up of the electronic states", "method": {"name": "r²SCAN, with Löwdin's projections of the states", "program": "our DFT code", "known_error": "In our tests on 61 crystals, our DFT code and VASP agreed within 0.05 eV on a centre and 1 point on a share nine times in ten, but another choice of orbitals often changes a share by 10 to 60% of itself, and typically moves a centre by 0.1 eV, or by 0.3 for an early metal's d and 0.7 for a metal's p."}, "notes": ["Our DFT code projects the states on free atoms' orbitals, made orthogonal by Löwdin's method, and our own script averages over energy, so counts and shares are approximate.", "A shell's centre is the mean energy of the middle 80% of its filled states, over all its element's atoms, and its marks are the means around their 10% and 90% points. Its count includes its share of the bonds, so a formally empty shell has one too.", "Energies are from the Fermi level, and states are counted down to −12 eV, or −17 for In 5s, In 5p and S 3p. A shell may have gaps between its marks, so its centre is a mean and needn't be a level. Weight in a distant band can pull a mark far out, and the centre too.", "Densities of states are of both spins, and are converged to about 5%, except beside narrow peaks and in dips. Those at the Fermi level are averaged over about 0.1 eV, so beside a steep edge they take in its tail.", "The rest of the states lies in shells that aren't named, such as most elements' outer s, or in no orbital, as between the atoms. Most metals' empty p shells aren't projected on, so their neighbours' counts and shares take in part of that weight.", "These states are calculated without spin–orbit coupling, which would split In 5p.", "The remaining notes are on the crystal's structure and ground state.", "r²SCAN can give a metal moments that are too large, or that the real one lacks, and can choose the wrong order."], "caution": "The crystal's structure or ground state is in some doubt; see the notes after the results.", "structure": {"cell": {"a": 6.529, "b": 11.343, "c": 7.596, "beta": 124.89}, "sites": [["Ni", "2a", 0, 0.0009, 0], ["Ni", "2a", 0.0555, 0.3284, 0.5359], ["Ni", "2a", 0.5147, 0.4906, 0.0112], ["Ni", "2a", 0.5219, 0.1802, 0.996], ["In", "2a", 0.0177, 0.3401, 0.0163], ["In", "2a", 0.5227, 0.1549, 0.5109], ["S", "2a", 0.2501, 0.1552, 0.6432], ["S", "2a", 0.2681, 0.153, 0.108], ["S", "2a", 0.2974, 0.4882, 0.6542], ["S", "2a", 0.7657, 0.3458, 0.615], ["S", "2a", 0.7735, 0.3355, 0.1714], ["S", "2a", 0.7883, 0.0237, 0.1446]], "relaxed_in": "r²SCAN", "starting_structure": "a calculated one from the Open Quantum Materials Database"}, "values": {"filled_shells": {"Ni 3d": {"electrons_per_atom": 8.6, "centre_eV": -2.33, "lower_mark_eV": -4.7, "upper_mark_eV": -0.7}, "In 5s": {"electrons_per_atom": 1.0, "centre_eV": -7.3, "lower_mark_eV": -14.3, "upper_mark_eV": -2.7}, "In 5p": {"electrons_per_atom": 1.6, "centre_eV": null, "lower_mark_eV": null, "upper_mark_eV": -1.9}, "S 3p": {"electrons_per_atom": 4.7, "centre_eV": -4.45, "lower_mark_eV": -6.4, "upper_mark_eV": -1.5}}, "states_at_the_fermi_level_per_eV_per_atom": 0.19, "mean_states_per_eV_per_atom_in_ranges_from_the_fermi_level": {"−1.5 to 0 eV": 0.7, "−0.3 to 0 eV": 0.41, "0 to 0.3 eV": 0.31, "0 to 1.5 eV": 0.34}, "shares_at_the_fermi_level_percent": {"Ni 3d": 71, "S 3p": 20, "In 5p": 2, "the rest": 6}, "states_at_the_fermi_level_per_eV_per_atom_of_its_element": {"Ni 3d": 0.41, "In 5s": 0.005, "In 5p": 0.022, "S 3p": 0.077}}, "ground_state": {"method": "r²SCAN", "program": "our DFT code", "energy_above_hull_meV_per_atom": 68, "magnetic_order": "antiferromagnetic"}, "notes_on_the_results": {"notes": ["Part of In 5p lies far down, among the s bands, which pull its lower mark down to −14.3 eV, and can pull its centre too, which comes out at −6.95 eV, so neither is given as a value.", "Within 1.5 eV of the Fermi level the density of states, per eV and atom and averaged over about 0.1 eV, is highest (1.24) at the lower end of that range. Within 1.5 eV of the Fermi level it is lowest (0.007) at +1.25 eV.", "The remaining notes are on the crystal's structure and ground state.", "The crystal's relaxation began in space group Cc with 12 atoms in the primitive cell, and didn't keep that symmetry.", "The ground state's bands, in r²SCAN, touch or overlap only slightly, and that functional can close a real gap."]}, "run_times": {"this_property": ["Our DFT code, r²SCAN single point with density of states (48 atoms, 60 k-points, 324-point k-mesh for the density of states, spin-polarised): 44 min on 16 vCPUs (AMD EPYC)."]}}